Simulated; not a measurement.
{"formula": "RbKMnBr4", "space_group": "P2_1/m", "property": "relaxed structure and formation energy", "method": {"name": "r²SCAN+U+rVV10 (U = 1.7 eV on Mn)", "program": "dft", "known_error": "On oxides and halides with a U in our tests, it missed measured formation enthalpies by 0.03 eV per atom and volumes by 2% on average. Its competing phases and elements may have used any of our builds. Put on one zero, their energies agreed within 0.13 meV per atom in nine of ten, but about one magnetic run in fifty ended in another state."}, "notes": ["A learned potential took the relaxation's first steps, and DFT finished it. No distortion of lower symmetry was looked for, except any that an order of spins or orbitals brings, so the crystal may be unstable against one.", "The hull is built from a list of measured and predicted phases of these elements, in the same method. Most of those were relaxed by a learned potential and then loosely by DFT, which in a few left the potential's cell as it was.", "The energies of the metals with a U, and of O₂, F₂ and Cl₂, each have a shift that is fitted to measured formation enthalpies.", "A label such as Br1 counts that element's sites, in the structure's order.", "The formation energy is relative to bcc Rb, bcc K, Mn's fitted energy and solid Br₂.", "Our list of phases has no other structure of this formula, so none was compared.", "Its gap is called direct or indirect in the zone of the magnetic cell, which is twice as large as the crystal's primitive cell and folds its bands.", "In our tests on five chlorides and bromides, the gap in r²SCAN with a U was up to 1.5 eV too narrow.", "r²SCAN+U+rVV10 can choose the wrong magnetic order, or give one to a crystal that really has none."], "values": {"formation_energy_eV_per_atom": -1.669, "energy_above_hull_meV_per_atom": 28, "band_gap_eV": 4.23, "gap_is_direct": true, "least_direct_gap_eV": 4.23, "density_g_per_cm3": 3.43, "volume_Å3_per_atom": 34.51, "magnetic_order": "antiferromagnetic", "kind_of_order_is_decided_in_this_method": true, "net_moment_μB_per_formula_unit": 0.0, "dimensions_of_bonding": 3, "is_polar": false, "nearest_neighbours_Å": {"Mn–Br": 2.49, "K–Br": 3.3, "Rb–Br": 3.38}, "neighbours": {"Rb": "8 Br at 3.38 to 3.86 Å", "K": "8 Br (6 at 3.30 to 3.35 and 2 at 3.96 Å) and 2 Mn at 3.90 Å [1 more Br at 4.48 Å]", "Mn": "4 Br (1 at 2.49, 1 at 2.50 and 2 at 2.51 Å) [MnBr₄ tetrahedron, angles 99 to 115°]", "Br1": "1 Mn at 2.49 Å, 3 K (1 at 3.30 and 2 at 3.96 Å) and 1 Rb at 3.38 Å", "Br2": "1 Mn at 2.50 Å, 1 K at 3.31 Å and 3 Rb (1 at 3.41 and 2 at 3.86 Å)", "Br3": "1 Mn at 2.51 Å, 2 K at 3.32 and 3.35 Å and 2 Rb at 3.51 and 3.52 Å"}, "lowest_mixture_of_other_formulas": [{"formula": "RbMnBr3", "space_group": "Pnma", "share_of_atoms": 0.714, "formation_energy_eV_per_atom": -1.585, "structure_is_by_analogy": true}, {"formula": "KBr", "space_group": "Fm-3m", "share_of_atoms": 0.286, "formation_energy_eV_per_atom": -1.979, "structure_is_from": "the Materials Project"}], "energy_above_that_mixture_meV_per_atom": 28}, "structure": {"cell": {"a": 7.4, "b": 7.42, "c": 9.276, "beta": 108.46}, "sites": [["Rb", "2e", 0.2362, 0.25, 0.4342], ["K", "2e", 0.2785, 0.25, 0.946], ["Mn", "2e", 0.7228, 0.25, 0.8065], ["Br", "2e", 0.9158, 0.25, 0.081], ["Br", "2e", 0.9141, 0.25, 0.6281], ["Br", "4f", 0.5084, 0.0073, 0.25]], "relaxed_in": "r²SCAN+U+rVV10 (U = 1.7 eV on Mn)", "before_relaxation": {"source": "a calculated one from the Alexandria database", "space_group": "P2_1/m", "cell": {"a": 7.663, "b": 7.686, "c": 9.493, "beta": 108.11}, "sites": [["Rb", "2e", 0.2324, 0.25, 0.4333], ["K", "2e", 0.2796, 0.25, 0.9471], ["Mn", "2e", 0.7267, 0.25, 0.8074], ["Br", "2e", 0.9139, 0.25, 0.0733], ["Br", "2e", 0.919, 0.25, 0.6377], ["Br", "4f", 0.4931, 0.0006, 0.2479]]}}, "notes_on_the_results": {"notes": ["The lowest orders that were compared lie within 1 meV per magnetic atom of each other, so in this method the crystal would order only below about 10 K, if at all, unless other pairs of spins couple more strongly.", "Occupations of the d shells' natural orbitals, out of 1 for each spin, with U = 1.7 eV on Mn: Mn, majority 1.00 × 2, 0.99 × 3 and minority 0.09, 0.08, 0.07, 0.04 × 2."]}, "run_times": {"relaxation_and_ground_state": ["The learned potential PET-OMat, first guess at the structure, which DFT may not use (14 atoms): 10 s on 4 vCPUs (AMD EPYC).", "r²SCAN+U+rVV10 single point, 12 runs (spin-polarised): from 5 s (28 atoms, 9 k-points, light settings) to 39 s (28 atoms, 45 k-points) on 16 vCPUs, summing to 2.5 min.", "r²SCAN+U+rVV10 single point, 6 runs (14 atoms, spin-polarised, light settings): from 12 s to 20 s (both of those: 18 k-points) on 4 vCPUs (Intel Xeon), summing to 88 s.", "r²SCAN+U+rVV10 relaxation (14 atoms, 3×3×3 k-mesh, spin-polarised, 7 steps): 15 s on 16 vCPUs (AMD EPYC).", "r²SCAN+U+rVV10 single point with band energies, 2 runs (28 atoms, 45 k-points, spin-polarised): 26 s (bands at 7 k-points) and 55 s (bands at 76 k-points) on 16 vCPUs (AMD EPYC).", "Together these used 72 vCPU-minutes."]}}